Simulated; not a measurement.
{"series": "Loss of X from InHX2 as a radical, in the gas", "what_changes": "the ligand X", "about": "These values are gathered from the members' own records, and the series may have further members that aren't given here. A pair of members is compared in the methods that have both. The methods disagree on it if two put it in opposite orders, each by more than any stated margin, and it's otherwise too close to tell if one is within that margin. Signs are counted likewise. A percentage is null where the mean size is within the margin. Agreement between methods doesn't show that they're right.", "quantities": [{"quantity": "the reaction's enthalpy at 298 K, in kJ/mol", "methods_and_checks": ["Single points, in Gaussian bases, on PBE0-D3(BJ) structures, with shared vibrational and spin–orbit terms. CCSD(T) is in a triple-zeta basis, with MP2's correction to quadruple zeta. A member may never have been made. The check that follows covers only the members that are marked as within it. On 36 measured main-group bond enthalpies (nearly all to H, halogens or alkyls, and none of them to Ga or In), ωB97M-V is off by a mean of 10 kJ/mol (3.1%), and passes the marks that were set beforehand."], "members": [{"member": "InHMe2 (X = Me)", "ωB97M-V": 271.1, "PBE0-D3(BJ)": 258.8, "r²SCAN-D4": 241.5, "ωB97M(2)": 272.0, "CCSD(T)": 267.1}, {"member": "InHEt2 (X = Et)", "ωB97M-V": 244.9, "PBE0-D3(BJ)": 230.3, "r²SCAN-D4": 213.1, "ωB97M(2)": 247.7, "CCSD(T)": 244.8}, {"member": "InHF2 (X = F)", "ωB97M-V": 467.6, "PBE0-D3(BJ)": 450.2, "r²SCAN-D4": 459.0, "ωB97M(2)": 465.5, "CCSD(T)": 464.0}, {"member": "InHCl2 (X = Cl)", "ωB97M-V": 387.7, "PBE0-D3(BJ)": 378.3, "r²SCAN-D4": 378.2, "ωB97M(2)": 384.9, "CCSD(T)": 378.6}, {"member": "InHBr2 (X = Br)", "ωB97M-V": 326.6, "PBE0-D3(BJ)": 327.7, "r²SCAN-D4": 327.5, "ωB97M(2)": 335.1, "CCSD(T)": 331.4}, {"member": "InHI2 (X = I)", "ωB97M-V": 264.2, "PBE0-D3(BJ)": 268.9, "r²SCAN-D4": 263.4, "ωB97M(2)": 276.8, "CCSD(T)": 272.4}, {"member": "InH(NMe2)2 (X = NMe2, dimethylamido)", "ωB97M-V": 245.9, "PBE0-D3(BJ)": 229.2, "r²SCAN-D4": 214.2, "ωB97M(2)": 251.3, "CCSD(T)": 250.8}], "agreement": {"margin": 4.0, "all methods": {"on_each_member's_sign": {"agree": 7, "disagree": 0}, "on_each_pair's_order": {"agree": 19, "disagree": 1, "too_close_to_tell": 1}}, "PBE0-D3(BJ) against ωB97M-V": {"on_each_member's_sign": {"agree": 7, "disagree": 0}, "on_each_pair's_order": {"agree": 19, "disagree": 1, "too_close_to_tell": 1}, "mean_difference": -9.23, "mean_absolute_difference_as_percent_of_the_mean_size": 3.5, "mean_absolute_difference_in_changes_between_members_as_percent_of_their_mean_size": 10.6}, "r²SCAN-D4 against ωB97M-V": {"on_each_member's_sign": {"agree": 7, "disagree": 0}, "on_each_pair's_order": {"agree": 19, "disagree": 1, "too_close_to_tell": 1}, "mean_difference": -15.9, "mean_absolute_difference_as_percent_of_the_mean_size": 5.1, "mean_absolute_difference_in_changes_between_members_as_percent_of_their_mean_size": 17.8}, "ωB97M(2) against ωB97M-V": {"on_each_member's_sign": {"agree": 7, "disagree": 0}, "on_each_pair's_order": {"agree": 19, "disagree": 1, "too_close_to_tell": 1}, "mean_difference": 3.61, "mean_absolute_difference_as_percent_of_the_mean_size": 1.6, "mean_absolute_difference_in_changes_between_members_as_percent_of_their_mean_size": 7.1}, "CCSD(T) against ωB97M-V": {"on_each_member's_sign": {"agree": 7, "disagree": 0}, "on_each_pair's_order": {"agree": 19, "disagree": 1, "too_close_to_tell": 1}, "mean_difference": 0.157, "mean_absolute_difference_as_percent_of_the_mean_size": 1.6, "mean_absolute_difference_in_changes_between_members_as_percent_of_their_mean_size": 7.7}}}, {"quantity": "the length of the bond that breaks, in Å", "methods_and_checks": ["Relaxed in PBE0-D3(BJ), in the DFT code. On 33 measured gas-phase bond lengths, PBE0-D3(BJ) is off by a mean of 0.009 Å (0.5%), and passes the marks that were set beforehand."], "members": [{"member": "InHMe2 (X = Me)", "PBE0-D3(BJ)": 2.159}, {"member": "InHEt2 (X = Et)", "PBE0-D3(BJ)": 2.173}, {"member": "InHF2 (X = F)", "PBE0-D3(BJ)": 1.935}, {"member": "InHCl2 (X = Cl)", "PBE0-D3(BJ)": 2.314}, {"member": "InHBr2 (X = Br)", "PBE0-D3(BJ)": 2.452}, {"member": "InHI2 (X = I)", "PBE0-D3(BJ)": 2.649}, {"member": "InH(NMe2)2 (X = NMe2, dimethylamido)", "PBE0-D3(BJ)": 2.018}]}]}